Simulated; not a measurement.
{"formula": "KSrPrBr6", "space_group": "P-31c", "property": "relaxed structure and formation energy", "method": {"name": "r²SCAN+rVV10", "program": "our DFT code"}, "notes": ["A learned potential took the relaxation's first steps, and DFT finished it. No distortion of lower symmetry was looked for, except any that an order of spins or orbitals brings, so the crystal may be unstable against one.", "The hull is built from a list of measured and predicted phases of these elements, in the same method. Most of those were relaxed by a learned potential and then loosely by DFT, which in a few left the potential's cell as it was.", "Our list of phases has no other structure of this formula, so none was compared.", "Pr is calculated as trivalent, with its 4f electrons held in the core, so their moment and levels are left out. Its PAW file is pslibrary's, regenerated with an added f projector that was set by agreement with VASP.", "Holding 4f in the core leaves false steps in formation energy from one lanthanide to the next. The energy above the hull mostly cancels these steps. A frozen 4f shell overstates the lanthanides' contraction. In our r²SCAN tests against measured cells, insulators' volumes were typically 2% too large with Pr or Nd and 1 to 2% too small with Dy to Tm, against 0.5% too large with Y, La or Lu.", "The gap in r²SCAN+rVV10 is usually too narrow, but the 4f levels that are left out, above all Pr's and Tb's, can really lie inside a wide gap, and make the real one narrower still."], "values": {"formation_energy_eV_per_atom": -2.171, "energy_above_hull_meV_per_atom": 69, "band_gap_eV": 4.62, "gap_is_direct": false, "least_direct_gap_eV": 4.72, "density_g_per_cm3": 3.6, "volume_Å3_per_atom": 38.31, "magnetic_order_without_4f_moments": "none", "dimensions_of_bonding": 3, "is_polar": false, "nearest_neighbours_Å": {"Pr–Br": 2.92, "Sr–Br": 3.03, "K–Br": 3.26}, "neighbours": {"K": "6 Br at 3.26 Å [KBr₆ octahedron, angles 84 to 96°]", "Sr": "6 Br at 3.03 Å [SrBr₆ octahedron, angles 81 to 93°]", "Pr": "6 Br at 2.92 Å [PrBr₆ octahedron, angles 85 to 93°]", "Br": "1 Pr at 2.92 Å, 1 Sr at 3.03 Å and 1 K at 3.26 Å"}, "lowest_mixture_of_other_formulas": [{"formula": "KSr2Br5", "space_group": "P2_1/c", "share_of_atoms": 0.444, "formation_energy_eV_per_atom": -2.334, "structure_is_from": "the Materials Project"}, {"formula": "PrBr3", "space_group": "P6_3/m", "share_of_atoms": 0.333, "formation_energy_eV_per_atom": -2.19, "structure_is_from": "the Materials Project"}, {"formula": "K2PrBr5", "space_group": "Pnma", "share_of_atoms": 0.222, "formation_energy_eV_per_atom": -2.127, "structure_is_from": "the Materials Project"}], "energy_above_that_mixture_meV_per_atom": 69}, "structure": {"cell": {"a": 7.719, "c": 13.364}, "sites": [["K", "2b", 0, 0, 0], ["Sr", "2c", "1/3", "2/3", 0.25], ["Pr", "2d", "2/3", "1/3", 0.25], ["Br", "12i", 0.0115, 0.3668, 0.6261]], "relaxed_in": "r²SCAN+rVV10", "before_relaxation": {"source": "a calculated one from the Alexandria database", "space_group": "P-31c", "cell": {"a": 7.834, "c": 14.106}, "sites": [["K", "2b", 0, 0, 0], ["Sr", "2c", "1/3", "2/3", 0.25], ["Pr", "2d", "2/3", "1/3", 0.25], ["Br", "12i", 0.0134, 0.3705, 0.632]]}}, "notes_on_the_results": {"notes": ["Through its 6 Br, Sr shares edges with 3 Pr. Through its 6 Br, Pr shares edges with 3 Sr. That count leaves out K.", "The formation energy is relative to bcc K, fcc Sr (ferromagnetic in r²SCAN+rVV10, unlike the real metal; the moments lower that metal by about 8 meV per Sr atom), double hcp Pr and solid Br₂.", "No moments survive from a start with parallel spins.", "The band gap is indirect, from Γ to M. The least direct gap lies at M."], "on_the_method": {"known_error": "On compounds with a large volume per atom in our tests, it missed measured formation enthalpies by 0.06 eV per atom and volumes by 1.7% on average. Its competing phases and elements may have used any of our builds. Put on one zero, their energies agreed within 0.13 meV per atom in nine of ten, but about one magnetic run in fifty ended in another state."}}, "run_times": {"relaxation_and_ground_state": ["The learned potential PET-OMat, first guess at the structure, which DFT may not use (18 atoms): 8 s on 4 vCPUs (Intel Xeon).", "Our DFT code, r²SCAN+rVV10 single point (18 atoms, 18 k-points, spin-polarised): 39 s on 4 vCPUs (Intel Xeon).", "Our DFT code, r²SCAN+rVV10 relaxation, 2 runs (18 atoms): 16 s (75 k-points, 2 steps) and 22 s (18 k-points, 7 steps) on 16 vCPUs (Intel Xeon).", "Our DFT code, r²SCAN+rVV10 single point with band energies, 2 runs (18 atoms, 18 k-points): 22 s (bands at 32 k-points) and 33 s (bands at 30 k-points) on 16 vCPUs (Intel Xeon).", "Together these used 28 vCPU-minutes."]}}